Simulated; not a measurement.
{"formula": "NiGeS", "space_group": "Pca2_1", "property": "Pockels effect", "method": {"name": "r²SCAN perturbation theory for χ⁽²⁾, the Raman tensors, the Born charges and the vibrations at Γ, in a clamped cell at 0 K and at low optical frequency", "program": "The DFT code, with our own scripts for combining those by Veithen, Gonze and Ghosez's formula", "known_error": "The error of these figures isn't known, since our tests against measurement counted no such run."}, "caution": "Some of these results are doubtful; see the notes after them.", "values": {"largest_r_pm_per_V": null, "largest_n3r_pm_per_V": null, "largest_n3r_over_the_permittivity_along_the_field_pm_per_V": null}, "structure": {"cell": {"a": 5.618, "b": 5.65, "c": 5.594}, "sites": [["Ni", "4a", 0.0058, 0.2372, 0], ["Ge", "4a", 0.1181, 0.628, 0.1143], ["S", "4a", 0.12, 0.1309, 0.3779]], "relaxed_in": "r²SCAN", "starting_structure": "a calculated one, made by putting other elements into a structure from the Materials Project or the Crystallography Open Database and relaxing it with the learned potential PET-OMat"}, "ground_state": {"method": "r²SCAN", "program": "dft", "energy_above_hull_meV_per_atom": 11, "magnetic_order": "none"}, "notes_on_the_results": {"notes": ["This run failed a check, so its figures are only in these notes, as calculated, and aren't given as values. In r²SCAN the gap is only 0.19 eV, under our limit of 0.3 eV, below which a response of third order may be far off. In r²SCAN the least direct gap is only 0.30 eV, under our limit of 0.7 eV, below which a response of third order depends strongly on the gap, and may not be converged.", "The electrons' response keeps r²SCAN's own gap, which is about 0.2 eV on its k-mesh, though a mesh can miss the band edges. The cell is clamped, as above its acoustic resonances, so the part that a piezoelectric strain adds is left out.", "r in pm/V, with its electrons' and its ions' parts in brackets, and x, y and z along a, b and c: r₂₃ = −1.97 (−0.59, −1.38), r₃₃ = −1.44 (−1.48, +0.04), r₄₂ = −0.61 (−0.56, −0.04), r₁₃ = −0.46 (+0.14, −0.60), r₅₁ = +0.21 (+0.15, +0.07), and symmetry gives the rest.", "The largest coefficient for any polarisation of the light and direction of the field is 1.97 pm/V, for light polarised along b and a field along c. The clamped permittivity along that field is 36.6.", "Of that coefficient, taken as positive, the electrons give +0.59 pm/V and the ions +1.38. The ions' largest parts come from the vibrations at 193 cm⁻¹ (+0.67 pm/V, with its kinetic energy 53% on Ge, 26% on S and 21% on Ni), 130 cm⁻¹ (+0.55 pm/V, with 73% on Ge and 20% on Ni) and 179 cm⁻¹ (+0.37 pm/V, with 89% on Ge).", "The electrons' refractive index n at low frequency is 5.090 for light polarised along a, 4.962 along b and 5.071 along c. A field E changes the refractive index n by −n³rE/2.", "The product n³r reaches 241 pm/V, for about the same light and field as r.", "The ratio of n³r to the clamped permittivity along the field reaches 6.64 pm/V, for light polarised at θ = 65° from z and φ = 90° from x, and a field at θ = 22° from z and φ = 90° from x. There n is 4.980, the clamped permittivity is 35.7, and r is 1.92 pm/V, of which the electrons give +0.85 pm/V and the ions +1.07. The ions' largest parts come from the vibrations at 130 cm⁻¹ (+0.49 pm/V, with its kinetic energy 73% on Ge and 20% on Ni) and 193 cm⁻¹ (+0.47 pm/V, with 53% on Ge, 26% on S and 21% on Ni).", "The remaining notes are on the crystal's structure and ground state.", "The crystal lies 11 meV per atom above another structure of this formula, one from our own calculations in space group Pmn2_1.", "In r²SCAN, a gap as narrow as this crystal's is often half the real one, or less."]}, "run_times": {"this_property": ["r²SCAN DFPT Raman tensors and χ⁽²⁾ with their ground state (12 atoms, 4×4×4 k-mesh, 8×8×8 k-mesh for the density and further k-points of its own for the field's response): 16 min on 16 vCPUs (AMD EPYC).", "r²SCAN DFPT Γ-point phonons, permittivity and Born charges with their ground state (12 atoms, 240 k-points, further k-points of its own for the field's response): 5.0 min on 16 vCPUs (Intel Xeon).", "Together these used 5.5 vCPU-hours."]}}